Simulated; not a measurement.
{"formula": "Ba2PmPaAs4", "space_group": "P2/m", "property": "relaxed structure and formation energy", "method": {"name": "r²SCAN+rVV10", "program": "our DFT code", "known_error": "On compounds of Pa to Cm in our tests, with or without rVV10, it missed over 50 measured formation enthalpies by 0.07 to 0.08 eV per atom and 147 volumes by 2.2% on average. Its competing phases and elements may have used any of our builds. Put on one zero, their energies agreed within 0.13 meV per atom in nine of ten, but about one magnetic run in fifty ended in another state."}, "notes": ["A learned potential took the relaxation's first steps, and DFT finished it. No distortion of lower symmetry was looked for, except any that an order of spins or orbitals brings, so the crystal may be unstable against one.", "The values with spin–orbit coupling rest on a further run, with no atom moved. All the others leave it out. With Pa to Cm we haven't tested the coupling's effect on the formation energy against measurement, and it can differ much between functionals and between programs.", "The hull is built from a list of measured and predicted phases of these elements, in the same method. Most of those were relaxed by a learned potential and then loosely by DFT, which in a few left the potential's cell as it was.", "The density takes Pm's mass number as 145.", "A label such as Ba1 counts that element's sites, in the structure's order.", "Our list of phases has no other structure of this formula, so none was compared.", "Few compounds of Pa have been made, so a missing competing phase is likelier than usual.", "Pm is calculated as trivalent, with its 4f electrons held in the core, so their moment and levels are left out. Its PAW file is pslibrary's, regenerated with an added f projector that was set by agreement with VASP.", "Holding 4f in the core leaves false steps in formation energy from one lanthanide to the next. The energy above the hull mostly cancels these steps. A frozen 4f shell overstates the lanthanides' contraction. In our r²SCAN tests against measured cells, insulators' volumes were typically 2% too large with Pr or Nd and 1 to 2% too small with Dy to Tm, against 0.5% too large with Y, La or Lu.", "In our tests on compounds of Th, Pa and U, spin–orbit coupling's change in the formation energy was up to 0.08 eV per atom more positive in VASP than in our DFT code.", "Its values with spin–orbit coupling are our DFT code's without it, plus the changes that VASP finds in r²SCAN, since our DFT code can't add it with our PAW files that hold 4f electrons in the core."], "caution": "Some of these results are doubtful; see the notes after them.", "values": {"formation_energy_eV_per_atom": -1.481, "energy_above_hull_meV_per_atom": 5, "band_gap_eV": 0.23, "gap_is_direct": false, "least_direct_gap_eV": 0.37, "density_g_per_cm3": 6.5, "volume_Å3_per_atom": 30.34, "magnetic_order_without_4f_moments": "none", "formation_energy_with_spin_orbit_eV_per_atom": -1.472, "dimensions_of_bonding": 3, "is_polar": false, "nearest_neighbours_Å": {"Pa–As": 2.85, "Pm–As": 3.0, "Ba–As": 3.26}, "neighbours": {"Ba1": "6 As (4 at 3.37 and 2 at 3.39 Å) [BaAs₆ octahedron, angles 81 to 99°]", "Ba2": "6 As (2 at 3.26 and 4 at 3.27 Å) [BaAs₆ octahedron, angles 79 to 101°]", "Pm": "6 As (2 at 3.00 and 4 at 3.01 Å) [PmAs₆ octahedron, angles 83 to 97°]", "Pa": "6 As (2 at 2.85 and 4 at 2.90 Å) [PaAs₆ octahedron, angles 83 to 97°]", "As1": "1 Pa at 2.85 Å, 2 Pm at 3.01 Å and 3 Ba (2 at 3.27 and 1 at 3.39 Å)", "As2": "2 Pa at 2.90 Å, 1 Pm at 3.00 Å and 3 Ba (1 at 3.26 and 2 at 3.37 Å)"}, "lowest_mixture_of_other_formulas": [{"formula": "Ba2PaAs3", "space_group": "C2/m", "share_of_atoms": 0.75, "formation_energy_eV_per_atom": -1.376, "structure_is_from": "Alexandria"}, {"formula": "PmAs", "space_group": "Fm-3m", "share_of_atoms": 0.25, "formation_energy_eV_per_atom": -1.811, "structure_is_by_analogy": true}], "energy_above_that_mixture_meV_per_atom": 5}, "structure": {"cell": {"a": 7.479, "b": 4.355, "c": 7.861, "beta": 108.57}, "sites": [["Ba", "1a", 0, 0, 0], ["Ba", "1e", 0.5, 0.5, 0], ["Pm", "1f", 0, 0.5, 0.5], ["Pa", "1g", 0.5, 0, 0.5], ["As", "2m", 0.252, 0, 0.7099], ["As", "2n", 0.2762, 0.5, 0.2946]], "relaxed_in": "r²SCAN+rVV10", "before_relaxation": {"source": "a calculated one from the Alexandria database", "space_group": "P2/m", "cell": {"a": 7.545, "b": 4.395, "c": 7.91, "beta": 108.63}, "sites": [["Ba", "1a", 0, 0, 0], ["Ba", "1e", 0.5, 0.5, 0], ["Pm", "1f", 0, 0.5, 0.5], ["Pa", "1g", 0.5, 0, 0.5], ["As", "2m", 0.2517, 0, 0.7085], ["As", "2n", 0.2773, 0.5, 0.2963]]}}, "notes_on_the_results": {"notes": ["With a gap as narrow as this crystal's, r²SCAN+rVV10 can put the wrong valley lowest, as it does in Ge.", "Through its 6 As, Ba1 shares edges with 6 Ba, 4 Pm and 2 Pa, and corners with 6 Pa. Through its 6 As, Ba2 shares edges with 6 Ba, 2 Pm and 4 Pa, and corners with 6 Pm. Through its 6 As, Pm shares edges with 6 Ba, 2 Pm and 4 Pa, and corners with 6 Ba. Through its 6 As, Pa shares edges with 6 Ba, 4 Pm and 2 Pa, and corners with 6 Ba.", "The formation energy is relative to bcc Ba, double hcp Pm, tetragonal Pa and grey As.", "Promethium and protactinium have no stable isotopes, so this crystal is radioactive.", "No moments survive from a start with parallel spins.", "The band gap is indirect, from the zone-boundary point k = (0.5, 0, −0.5) to Γ. The least direct gap lies at Γ. Spin–orbit coupling, which is left out, splits the 5f bands of protactinium, and may change the band gap markedly. Here k is in the reciprocal axes of the conventional cell.", "In VASP's r²SCAN, the gap with spin–orbit coupling is 0.23 eV, against 0.27 eV without it. Its band edges weren't searched for again with spin–orbit coupling, so its gap with that may be too wide. Its two gaps alone don't show whether spin–orbit coupling has inverted the bands. That doesn't show what the gap in our DFT code's r²SCAN+rVV10 would be with the coupling.", "In r²SCAN+rVV10, a gap as narrow as this crystal's is often half the real one, or less."]}, "run_times": {"relaxation_and_ground_state": ["The learned potential PET-OMat, first guess at the structure, which DFT may not use (8 atoms): 6 s on 4 vCPUs (AMD EPYC).", "Our DFT code, r²SCAN+rVV10 single point, 5 runs (8 atoms): from 7 s (54 k-points, light settings) to 16 s (192 k-points) on 4 vCPUs (Intel Xeon), summing to 63 s.", "Our DFT code, r²SCAN+rVV10 relaxation (8 atoms, 80 k-points, 5 steps): 7 s on 16 vCPUs (AMD EPYC).", "Our DFT code, r²SCAN+rVV10 single point with band energies (8 atoms, 96 k-points, bands at 144 k-points): 10 s on 16 vCPUs (Intel Xeon).", "Our DFT code, r²SCAN+rVV10 single point with band energies (8 atoms, 96 k-points, bands at 26 k-points): 17 s on 4 vCPUs (Intel Xeon)."]}}